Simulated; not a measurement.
{"series": "Ions by the loss of H from TiHFₙ, in the gas", "what_changes": "the number of F ligands, n", "about": "These values are gathered from the members' own records, and the series may have further members that aren't given here. A pair of members is compared in the methods that have both. The methods disagree on it if two put it in opposite orders, each by more than any stated margin, and it's otherwise too close to tell if one is within that margin. Signs are counted likewise. A percentage is null where the mean size is within the margin. Agreement between methods doesn't show that they're right.", "quantities": [{"quantity": "the threshold at 0 K of dissociative attachment, with the electron on what is lost, in eV", "methods_and_checks": ["A threshold is the least energy that an electron has to bring for the parts at rest, with no barrier or resonance calculated, and a negative one means that the step gives out energy. Single points in PySCF, in a triple-zeta basis with diffuse functions (quadruple zeta for CCSD(T)), on ωB97X-D3(BJ) structures, with a shared spin–orbit shift and, unless the value is vertical, zero-point energy. A member may never have been made. Each ion has the lowest form that any start reached. Other isomers weren't searched for, and may lie lower. Thresholds of attachment aren't checked against measurements."], "members": [{"member": "e⁻ + TiH → Ti + H⁻", "note": "The methods disagree on the spin of Ti: the quintet is lower in r²SCAN-D4, by up to 0.37 eV. The relaxed Ti is taken as the triplet in every method.", "ωB97M-V": 1.51, "PBE0-D3(BJ)": 1.97, "r²SCAN-D4": 2.31, "B2GP-PLYP-D3(BJ)": 1.59, "CCSD(T)": 1.38}, {"member": "e⁻ + TiHF → TiF + H⁻", "ωB97M-V": 2.09, "PBE0-D3(BJ)": 2.08, "r²SCAN-D4": 2.06, "B2GP-PLYP-D3(BJ)": 2.25, "CCSD(T)": 2.17}, {"member": "e⁻ + TiHF2 → TiF2 + H⁻", "ωB97M-V": 2.03, "PBE0-D3(BJ)": 2.07, "r²SCAN-D4": 2.08, "B2GP-PLYP-D3(BJ)": 2.17, "CCSD(T)": 2.14}, {"member": "e⁻ + TiHF3 → TiF3 + H⁻", "ωB97M-V": 1.55, "PBE0-D3(BJ)": 1.68, "r²SCAN-D4": 1.84, "B2GP-PLYP-D3(BJ)": 1.8, "CCSD(T)": 1.69}], "agreement": {"margin": 0.05, "all methods": {"on_each_member's_sign": {"agree": 4, "disagree": 0}, "on_each_pair's_order": {"agree": 2, "disagree": 3, "too_close_to_tell": 1}}, "PBE0-D3(BJ) against ωB97M-V": {"on_each_member's_sign": {"agree": 4, "disagree": 0}, "on_each_pair's_order": {"agree": 4, "disagree": 0, "too_close_to_tell": 2}, "mean_difference": 0.155, "mean_absolute_difference_as_percent_of_the_mean_size": 8.9, "mean_absolute_difference_in_changes_between_members_as_percent_of_their_mean_size": 67.6}, "r²SCAN-D4 against ωB97M-V": {"on_each_member's_sign": {"agree": 4, "disagree": 0}, "on_each_pair's_order": {"agree": 2, "disagree": 2, "too_close_to_tell": 2}, "mean_difference": 0.278, "mean_absolute_difference_as_percent_of_the_mean_size": 16.3, "mean_absolute_difference_in_changes_between_members_as_percent_of_their_mean_size": 123.0}, "B2GP-PLYP-D3(BJ) against ωB97M-V": {"on_each_member's_sign": {"agree": 4, "disagree": 0}, "on_each_pair's_order": {"agree": 5, "disagree": 0, "too_close_to_tell": 1}, "mean_difference": 0.158, "mean_absolute_difference_as_percent_of_the_mean_size": 8.8, "mean_absolute_difference_in_changes_between_members_as_percent_of_their_mean_size": 23.9}, "CCSD(T) against ωB97M-V": {"on_each_member's_sign": {"agree": 4, "disagree": 0}, "on_each_pair's_order": {"agree": 4, "disagree": 0, "too_close_to_tell": 2}, "mean_difference": 0.05, "mean_absolute_difference_as_percent_of_the_mean_size": 6.4, "mean_absolute_difference_in_changes_between_members_as_percent_of_their_mean_size": 37.8}}}, {"quantity": "the threshold at 0 K of dissociative ionisation, in eV", "methods_and_checks": ["A threshold is the least energy that an electron has to bring for the parts at rest, with no barrier or resonance calculated, and a negative one means that the step gives out energy. Single points in PySCF, in a triple-zeta basis with diffuse functions (quadruple zeta for CCSD(T)), on ωB97X-D3(BJ) structures, with a shared spin–orbit shift and, unless the value is vertical, zero-point energy. A member may never have been made. Each ion has the lowest form that any start reached. Other isomers weren't searched for, and may lie lower. The check that follows covers only the members that are marked as within it. On 16 measured thresholds of dissociative ionisation (of halomethanes, three hydrides and three carbonyls), ωB97M-V is off by a mean of 0.25 eV (2.1%), which passes the limit of 3% that was set beforehand, as do its trends."], "members": [{"member": "e⁻ + TiH → Ti⁺ + H + 2 e⁻", "ωB97M-V": 8.87, "PBE0-D3(BJ)": 8.97, "r²SCAN-D4": 9.1, "B2GP-PLYP-D3(BJ)": 8.92, "CCSD(T)": 9.19}, {"member": "e⁻ + TiHF → TiF⁺ + H + 2 e⁻", "ωB97M-V": 9.68, "PBE0-D3(BJ)": 9.67, "r²SCAN-D4": 9.87, "B2GP-PLYP-D3(BJ)": 9.64, "CCSD(T)": 9.82}, {"member": "e⁻ + TiHF2 → TiF2⁺ + H + 2 e⁻", "ωB97M-V": 10.64, "PBE0-D3(BJ)": 10.55, "r²SCAN-D4": 10.63, "B2GP-PLYP-D3(BJ)": 10.57, "CCSD(T)": 10.74}, {"member": "e⁻ + TiHF3 → TiF3⁺ + H + 2 e⁻", "ωB97M-V": 11.78, "PBE0-D3(BJ)": 11.63, "r²SCAN-D4": 11.57, "B2GP-PLYP-D3(BJ)": 11.66, "CCSD(T)": 11.82}], "agreement": {"margin": 0.05, "all methods": {"on_each_member's_sign": {"agree": 4, "disagree": 0}, "on_each_pair's_order": {"agree": 6, "disagree": 0}}, "PBE0-D3(BJ) against ωB97M-V": {"on_each_member's_sign": {"agree": 4, "disagree": 0}, "on_each_pair's_order": {"agree": 6, "disagree": 0}, "mean_difference": -0.0375, "mean_absolute_difference_as_percent_of_the_mean_size": 0.9, "mean_absolute_difference_in_changes_between_members_as_percent_of_their_mean_size": 8.6}, "r²SCAN-D4 against ωB97M-V": {"on_each_member's_sign": {"agree": 4, "disagree": 0}, "on_each_pair's_order": {"agree": 6, "disagree": 0}, "mean_difference": 0.05, "mean_absolute_difference_as_percent_of_the_mean_size": 1.6, "mean_absolute_difference_in_changes_between_members_as_percent_of_their_mean_size": 15.7}, "B2GP-PLYP-D3(BJ) against ωB97M-V": {"on_each_member's_sign": {"agree": 4, "disagree": 0}, "on_each_pair's_order": {"agree": 6, "disagree": 0}, "mean_difference": -0.045, "mean_absolute_difference_as_percent_of_the_mean_size": 0.7, "mean_absolute_difference_in_changes_between_members_as_percent_of_their_mean_size": 5.6}, "CCSD(T) against ωB97M-V": {"on_each_member's_sign": {"agree": 4, "disagree": 0}, "on_each_pair's_order": {"agree": 6, "disagree": 0}, "mean_difference": 0.15, "mean_absolute_difference_as_percent_of_the_mean_size": 1.5, "mean_absolute_difference_in_changes_between_members_as_percent_of_their_mean_size": 9.1}}}, {"quantity": "the threshold at 0 K of dissociative attachment, with the electron on what remains, in eV", "methods_and_checks": ["A threshold is the least energy that an electron has to bring for the parts at rest, with no barrier or resonance calculated, and a negative one means that the step gives out energy. Single points in PySCF, in a triple-zeta basis with diffuse functions (quadruple zeta for CCSD(T)), on ωB97X-D3(BJ) structures, with a shared spin–orbit shift and, unless the value is vertical, zero-point energy. A member may never have been made. Each ion has the lowest form that any start reached. Other isomers weren't searched for, and may lie lower. Thresholds of attachment aren't checked against measurements."], "members": [{"member": "e⁻ + TiH → Ti⁻ + H", "ωB97M-V": 2.21, "PBE0-D3(BJ)": 2.17, "r²SCAN-D4": 2.16, "B2GP-PLYP-D3(BJ)": 2.21, "CCSD(T)": 2.2}, {"member": "e⁻ + TiHF → TiF⁻ + H", "ωB97M-V": 1.89, "PBE0-D3(BJ)": 1.86, "r²SCAN-D4": 2.02, "B2GP-PLYP-D3(BJ)": 1.84, "CCSD(T)": 1.81}, {"member": "e⁻ + TiHF2 → TiF2⁻ + H", "ωB97M-V": 1.72, "PBE0-D3(BJ)": 1.81, "r²SCAN-D4": 1.93, "B2GP-PLYP-D3(BJ)": 1.69, "CCSD(T)": 1.76}, {"member": "e⁻ + TiHF3 → TiF3⁻ + H", "note": "In the reference determinant of CCSD(T), TiF3⁻ is a mixture of spins (⟨S²⟩ is 0.57, against 0.00 for a pure singlet), which makes CCSD(T) less sure.", "ωB97M-V": 1.25, "PBE0-D3(BJ)": 1.37, "r²SCAN-D4": 1.66, "B2GP-PLYP-D3(BJ)": 1.39, "CCSD(T)": 1.43}], "agreement": {"margin": 0.05, "all methods": {"on_each_member's_sign": {"agree": 4, "disagree": 0}, "on_each_pair's_order": {"agree": 5, "disagree": 0, "too_close_to_tell": 1}}, "PBE0-D3(BJ) against ωB97M-V": {"on_each_member's_sign": {"agree": 4, "disagree": 0}, "on_each_pair's_order": {"agree": 5, "disagree": 0, "too_close_to_tell": 1}, "mean_difference": 0.035, "mean_absolute_difference_as_percent_of_the_mean_size": 4.0, "mean_absolute_difference_in_changes_between_members_as_percent_of_their_mean_size": 19.7}, "r²SCAN-D4 against ωB97M-V": {"on_each_member's_sign": {"agree": 4, "disagree": 0}, "on_each_pair's_order": {"agree": 6, "disagree": 0}, "mean_difference": 0.175, "mean_absolute_difference_as_percent_of_the_mean_size": 11.3, "mean_absolute_difference_in_changes_between_members_as_percent_of_their_mean_size": 47.9}, "B2GP-PLYP-D3(BJ) against ωB97M-V": {"on_each_member's_sign": {"agree": 4, "disagree": 0}, "on_each_pair's_order": {"agree": 6, "disagree": 0}, "mean_difference": 0.015, "mean_absolute_difference_as_percent_of_the_mean_size": 3.1, "mean_absolute_difference_in_changes_between_members_as_percent_of_their_mean_size": 19.7}, "CCSD(T) against ωB97M-V": {"on_each_member's_sign": {"agree": 4, "disagree": 0}, "on_each_pair's_order": {"agree": 5, "disagree": 0, "too_close_to_tell": 1}, "mean_difference": 0.0325, "mean_absolute_difference_as_percent_of_the_mean_size": 4.4, "mean_absolute_difference_in_changes_between_members_as_percent_of_their_mean_size": 27.2}}}]}